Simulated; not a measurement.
{"title": "Further dissociation, on bare Rh(111): first MoO₂Cl₂ dissociates at its bond to Cl; and in this step the fragment gives Cl to the face", "sort": "further dissociation", "process": "Steps of this sort occur in chemical vapour and atomic layer deposition. These molecules and this surface are one of many combinations that were calculated for comparison, and need not be a working process.", "equation": "MoO₂Cl* → MoO₂* + Cl*", "notation": "A star marks what is bound to the surface.", "surface": "bare Rh(111), carrying the product of MoO₂Cl₂ → MoO₂Cl* + Cl*. Its Mo atom is bonded to three Rh of the face's own", "molecules": ["MoO₂Cl₂, dichlorodioxomolybdenum"], "series": [{"series": "on several surfaces: first MoO₂Cl₂ dissociates at its bond to Cl; and in this step the fragment gives Cl to the face", "what_changes": "the surface", "here": "bare Rh(111)"}, {"series": "on bare Rh(111): first a precursor of Mo dissociates at its bond to Cl; and in this step the fragment gives Cl to the face", "what_changes": "the rest of the precursor", "here": "MoO₂Cl₂"}, {"series": "on bare Rh(111): MoO₂Cl₂ loses one Cl after another, the first as it arrives from the gas", "what_changes": "the number of ligands already lost", "here": 1}], "method": {"slab": "The slab was cut from the bulk crystal, with 4 atomic layers. The lowest 2 are held at the bulk's places. The cell has r²SCAN+rVV10's own lattice constants. For this record DFT relaxed all but the 32 held atoms of the slab's 69 (MoRh₆₄O₂Cl₂), in a periodic cell of 10.71 by 10.71 Å at 120° (0.99 nm²) that is 22.5 Å high.", "dft": "Plane-wave PAW DFT in our DFT code, with a cutoff of 540 eV (around which the plane waves fade out), a 3×3 mesh of k-points centred on Γ, Gaussian smearing of 0.2 eV and a dipole correction. Structures were converged on r²SCAN+rVV10's own forces, to 0.03 eV/Å unless a doubt says otherwise, by our optimiser, in which a learned potential only chooses the next point. Each energy is then a single point with a search for lower electronic states, magnetic ones included. That search keeps the metal's magnetic order.", "search": "Paths were searched with the potential PET-MAD (PET-MAD-S 1.6, learned from r²SCAN without spin), with D3(BJ) added. From 3 choices of reacting atoms it relaxed 204 poses with the bonds half made, tried to climb from 16 of them to saddles, and drove the bonds from 20 other starts, and found 35 paths, repeats included. The choices were of these sorts: towards a Rh atom bonded to one Mo and nine Rh; towards a Rh atom bonded to nine Rh. A second learned potential made 136 further searches for saddles. The path that is given began as the second potential's proposal. 6 of the lowest paths were then tried in DFT. The record gives one that runs downhill from the gas if there is one, and otherwise the lowest, preferring those without side reactions. Each saddle has a negative curvature in DFT, and was followed down on both sides. A lower path, or another reaction altogether, may exist. For the product, DFT also began from a like step's form, with this step's elements put in and relaxed on a learned potential.", "zero_point_terms": "They are harmonic, from the vibrations of 6 atoms at and around the reacting bonds, with all the others held. Each is for r²SCAN+rVV10's own states, and needn't suit a method whose value is between others.", "warnings": "The optimiser's points go through the program's interface for dynamics, which can warn of a trajectory's energy whenever the search jumps to an unrelated structure. A real change of electronic state at a given structure shows against its single point, and is then listed as a doubt."}, "known_errors": ["This sort of step hasn't been checked against measurements. Where 17 of our saddles' energies from the gas were set against experiments, mostly for small molecules on silicon and metals, r²SCAN+rVV10 was off by 0.38 eV on average (70% of their mean size), and too low in 16. On the same structures the error was 0.30 eV (55%) in rev-vdW-DF2, 0.28 eV (51%) in RPBE.", "In 97 random steps of this kind, searched with one potential, a second search with twice the tries found a path more than 0.1 eV lower, or one with no barrier, in 16, where barriers averaged 0.9 eV. Three slower ones hadn't ended, and neither search can find a mechanism that wasn't among its routes.", "On our structures, mostly of non-metals, VASP's single points repeated 133 of r²SCAN+rVV10's barriers to 0.008 eV on average (1% of their mean size), and 159 reaction energies to 0.012 eV (1%). A finer k-mesh moved such values by under 0.01 eV on average (under 1%), and by 0.17 eV at most.", "Energies are electronic ones, extrapolated to no smearing, with no zero-point, thermal or entropy terms and no spin–orbit coupling. They hold for this slab and coverage, and the slab's size wasn't varied for this case."], "doubts": ["Some of these results are doubtful; see the notes after them."], "reacting_bonds": {"site_and_mechanism": "towards a Rh atom bonded to nine Rh", "bonds_to_break": ["Mo65–Cl68"], "pairs_that_the_search_drew_together": ["Cl68–Rh57"]}, "outcome": "One saddle was found on the path.", "values": [{"quantity": "barrier", "definition": "The energy of the saddle less that of the surface before the step. The path itself starts 0.08 eV above the latter, and no barrier between those two was calculated.", "eV": {"r²SCAN+rVV10": 0.54, "rev-vdW-DF2": 0.52, "RPBE": 0.67}, "agreement": "The slab's 2 methods with dispersion span 0.02 eV, or 4% of r²SCAN+rVV10's value.", "zero_point_term_to_add_eV": {"r²SCAN+rVV10": -0.02}}, {"quantity": "reverse barrier", "definition": "The energy of the saddle less that of the path's end.", "eV": {"r²SCAN+rVV10": 0.05, "rev-vdW-DF2": 0.05, "RPBE": 0.01}, "agreement": "The slab's 2 methods with dispersion span 0.00 eV.", "zero_point_term_to_add_eV": {"r²SCAN+rVV10": -0.01}}, {"quantity": "reaction energy", "definition": "The energy of the path's end less that of the surface before the step. It's negative where the step releases energy. The product is the minimum in which this path ends, and may not be the lowest.", "eV": {"r²SCAN+rVV10": 0.49, "rev-vdW-DF2": 0.48, "RPBE": 0.66}, "zero_point_term_to_add_eV": {"r²SCAN+rVV10": -0.01}}, {"quantity": "reaction energy to the lowest product found", "definition": "The same equation's energy, to the lowest product found, which DFT relaxed from a form that this or a like step had reached. This case's series take this value. In it Mo65 is bonded to O67, O66, Rh60, Rh59, Rh55 and Rh64; Cl68 is bonded to Rh49, Rh50 and Rh54.", "eV": {"r²SCAN+rVV10": 0.1, "rev-vdW-DF2": 0.09, "RPBE": 0.29}}], "rate_constants": {"about": "log₁₀ of rates in s⁻¹ over one saddle at one site, by harmonic transition-state theory. Each takes its method's energies, and r²SCAN+rVV10's quantum vibrations of the atoms that the zero-point terms cover, with those under 50 cm⁻¹ raised to that. The spread is that of the methods with dispersion. It isn't the whole error, since tunnelling, other paths, anharmonic motion and the other atoms' entropy are left out. None is given where a barrier is too low for the theory, or from a molecule that the method binds by under 3kT. They haven't been checked against measurements, and aren't rates of growth or etching.", "tables": [{"of": "From the surface before the step over the saddle.", "rates": [{"celsius": 100, "log10_per_second": {"r²SCAN+rVV10": 5.4, "rev-vdW-DF2": 5.7, "RPBE": 3.7}, "spread_in_decades": 0.3}, {"celsius": 200, "log10_per_second": {"r²SCAN+rVV10": 7.0, "rev-vdW-DF2": 7.2, "RPBE": 5.6}, "spread_in_decades": 0.2}, {"celsius": 300, "log10_per_second": {"r²SCAN+rVV10": 8.0, "rev-vdW-DF2": 8.2, "RPBE": 6.8}, "spread_in_decades": 0.2}, {"celsius": 400, "log10_per_second": {"r²SCAN+rVV10": 8.7, "rev-vdW-DF2": 8.9, "RPBE": 7.7}, "spread_in_decades": 0.2}]}, {"of": "Backwards from the path's end over the saddle.", "rates": [{"celsius": 100, "log10_per_second": {"r²SCAN+rVV10": 12.0, "rev-vdW-DF2": null, "RPBE": null}}]}]}, "notes": ["In rev-vdW-DF2 the atoms' moments differ much from r²SCAN+rVV10's in the surface before the step, the saddle and the path's end.", "In RPBE the atoms' moments differ much from r²SCAN+rVV10's in the surface before the step, the saddle and the path's end."], "states": {"about": "All of these are r²SCAN+rVV10's, unless a key names another method. An atom's number is its place in the cell, and a bonded neighbour is any atom within about 1.3 times the sum of the covalent radii, which at a saddle can be a mere contact. Energies count from the surface before the step, with any arriving gas far away. An imaginary wavenumber is from DFT's curvature along a direction that the optimiser's model gave, so its size is a lower limit. Atoms' moments are Hirshfeld's. A d band's centre is taken from 10 eV below the Fermi level to 5 eV above. The dipole is the whole cell's, and is positive where its positive end is on top.", "in_order": [{"state": "the surface before the step", "is": "a minimum", "energy_eV": 0.0, "lengths_Å": {"Mo65–Cl68": 2.26, "Cl68–Rh57": 4.41}, "bonded_neighbours_Å": {"Rh57": "9 Rh at 2.64 to 2.69", "Mo65": "O67 1.76, O66 1.76, Cl68 2.26, Rh60 2.43, Rh59 2.74, Rh55 2.75", "Cl68": "Mo65 2.26"}, "bader_charges_e": {"Rh57": -0.03, "Mo65": 2.02, "Cl68": -0.52}, "moments_muB": {"cell": 1.65, "Rh57": -0.39, "Mo65": 0.01, "Cl68": 0.0}, "work_function_eV": 5.46, "d_band_centres_from_the_fermi_level_eV": {"Rh57": -2.02, "Mo65": -0.78}, "cell's_moment_by_method_muB": {"r²SCAN+rVV10": 1.7, "rev-vdW-DF2": 0.0, "RPBE": 0.0}, "dipole_e_Å": -0.13}, {"state": "the path's start", "is": "a minimum", "energy_eV": 0.08, "lengths_Å": {"Mo65–Cl68": 2.34, "Cl68–Rh57": 3.5}, "other_bonds_since_the_reactants": "Rh60–Cl68 formed, and Rh59–O67 parted"}, {"state": "the saddle", "is": "a saddle", "energy_eV": 0.54, "lengths_Å": {"Mo65–Cl68": 2.93, "Cl68–Rh57": 2.59}, "imaginary_wavenumber_per_cm": 110, "bonded_neighbours_Å": {"Rh57": "Cl68 2.59, 9 Rh at 2.61 to 2.76", "Mo65": "O67 1.70, O66 1.78, Rh59 2.38, Rh60 2.54, Rh55 2.85, Cl68 2.93", "Cl68": "Rh60 2.41, Rh61 2.56, Rh57 2.59, Mo65 2.93"}, "bader_charges_e": {"Rh57": 0.05, "Mo65": 1.96, "Cl68": -0.45}, "moments_muB": {"cell": 2.06, "Rh57": -0.29, "Mo65": 0.03, "Cl68": -0.02}, "work_function_eV": 5.69, "dipole_e_Å": -0.25, "other_bonds_since_the_reactants": "Rh60–Cl68 and Rh61–Cl68 formed, and Rh59–O67 parted"}, {"state": "the path's end", "is": "a minimum", "energy_eV": 0.49, "lengths_Å": {"Mo65–Cl68": 3.36, "Cl68–Rh57": 2.42}, "bonded_neighbours_Å": {"Rh57": "Cl68 2.42, 9 Rh at 2.61 to 2.76", "Mo65": "O67 1.70, O66 1.79, Rh59 2.37, Rh60 2.48, Rh55 2.78", "Cl68": "Rh61 2.42, Rh57 2.42, Rh60 2.46"}, "bader_charges_e": {"Rh57": 0.07, "Mo65": 1.93, "Cl68": -0.4}, "moments_muB": {"cell": 2.4, "Rh57": -0.19, "Mo65": 0.04, "Cl68": -0.02}, "work_function_eV": 5.73, "dipole_e_Å": -0.28, "other_bonds_since_the_reactants": "Rh60–Cl68 and Rh61–Cl68 formed, and Rh59–O67 parted"}]}, "structures": {"about": "Positions in Å of the reacting groups and the atoms that hold them, with the vacuum along +z. The slab is periodic in its plane, so two bonded atoms may be printed a cell apart. The minima and saddles are r²SCAN+rVV10's.", "the path's start": "Rh55 5.32 1.50 12.55; Rh57 5.35 6.21 12.49; Rh59 8.08 1.53 12.55; Rh60 6.71 3.93 12.60; Rh61 8.05 6.21 12.48; Mo65 7.12 2.00 14.71; O66 5.51 1.24 14.62; O67 8.12 1.32 15.89; Cl68 6.77 4.29 15.04", "the saddle": "Rh55 5.33 1.49 12.57; Rh57 5.32 6.22 12.52; Rh59 8.09 1.50 12.58; Rh60 6.72 3.92 12.54; Rh61 8.08 6.22 12.52; Mo65 7.14 2.43 14.56; O66 5.63 1.50 14.67; O67 8.14 2.56 15.92; Cl68 6.72 5.33 14.50", "the path's end": "Rh55 5.31 1.48 12.55; Rh57 5.32 6.23 12.52; Rh59 8.12 1.47 12.56; Rh60 6.71 3.89 12.66; Rh61 8.08 6.23 12.52; Mo65 7.09 2.29 14.53; O66 5.53 1.41 14.63; O67 7.91 2.73 15.94; Cl68 6.70 5.63 14.41"}, "notes_on_the_results": {"doubts": ["In r²SCAN+rVV10 this slab is slightly lower with weak magnetic moments, which are probably an artefact of the functional."]}, "run_times": ["search for the lowest product with the learned potential PET-MAD and D3(BJ), 2 runs (69 atoms): 258 to 367 s each on 16 vCPUs (AMD EPYC).", "first guesses at the step's saddles with the learned potential PET-MAD and D3(BJ), 2 runs (69 atoms): 236 to 242 s each on 16 vCPUs (AMD EPYC, Intel Xeon).", "relaxations with a learned potential, and not DFT, 2 runs (69 atoms): 22 to 32 s each on one shared H100.", "checks of the proposed structures with the learned potential PET-MAD and D3(BJ), 3 runs (69 atoms): 15 to 85 s each on 8 vCPUs (AMD EPYC).", "r²SCAN+rVV10 relaxation in our DFT code, with the learned potential PET-MAD choosing the steps, 12 runs (64 to 69 atoms): 115 to 2,532 s each on 16 vCPUs (AMD EPYC, AMD EPYC 9755, Intel Xeon).", "r²SCAN+rVV10 single point in our DFT code, with a search for lower electronic states, 15 runs (64 to 69 atoms): 379 to 1,729 s each on 16 vCPUs (AMD EPYC, AMD EPYC 9755, Intel Xeon).", "r²SCAN+rVV10 relaxation of a molecule in our DFT code, with the learned potential PET-MAD choosing the steps (5 atoms): 17 s on 8 vCPUs (AMD EPYC).", "r²SCAN+rVV10 single point of a molecule in our DFT code, with a search for lower electronic states (5 atoms): 25 s on 8 vCPUs (AMD EPYC).", "search for the step's paths with the learned potential PET-MAD and D3(BJ) (69 atoms): 1,724 s on 16 vCPUs (Intel Xeon).", "searches for saddles and their ends with a learned potential, and not DFT, 3 runs (69 atoms): 6 to 111 s each on one shared H100.", "turning groups about their bonds, with no energies: 2 s on 4 vCPUs (AMD EPYC).", "r²SCAN+rVV10 search for saddles and their ends in our DFT code, with the learned potential PET-MAD choosing the steps (69 atoms): 6,540 s on 16 vCPUs (AMD EPYC).", "rev-vdW-DF2 single point in our DFT code, with a search for lower electronic states, 2 runs (69 atoms): 444 to 484 s each on 16 vCPUs (AMD EPYC 9755).", "RPBE single point in our DFT code, with a search for lower electronic states, 2 runs (69 atoms): 486 to 699 s each on 16 vCPUs (AMD EPYC 9755, Intel Xeon).", "rev-vdW-DF2 single points on 2 structures in our DFT code, with a search for lower electronic states (69 atoms): 518 s on 16 vCPUs (AMD EPYC).", "RPBE single points on 2 structures in our DFT code, with a search for lower electronic states (69 atoms): 668 s on 16 vCPUs (Intel Xeon).", "r²SCAN+rVV10 force constants by finite differences in our DFT code, 3 runs (69 atoms): 2,104 to 3,115 s each on 16 vCPUs (AMD EPYC)."]}